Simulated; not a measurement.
{"formula": "ZnBeSe2", "space_group": "Pmc2_1", "property": "electric field gradients and quadrupole couplings", "method": {"name": "r²SCAN", "program": "dft", "known_error": "In our tests on 74 crystals, 83 quadrupole couplings of various elements lay typically 10% from the measured ones, and within 25% four times in five, though small ones can be far off."}, "notes": ["The gradients are for atoms at rest. Vzz is the tensor's principal value of largest size. A coupling is the size of eQVzz/h, for the isotope's tabulated quadrupole moment Q (Stone, IAEA, INDC(NDS)-0833, 2021). A site's number counts its element's sites in the structure's order.", "The remaining notes are on the crystal's structure and ground state.", "The gap in r²SCAN is typically 20 to 30% too narrow, by our tests."], "caution": "Some of these results are doubtful; see the notes after them.", "structure": {"cell": {"a": 3.802, "b": 6.64, "c": 6.288}, "sites": [["Zn", "2a", 0, 0.171, 0], ["Be", "2b", 0.5, 0.3395, 0.4964], ["Se", "2a", 0, 0.1822, 0.3883], ["Se", "2b", 0.5, 0.3525, 0.8543]], "relaxed_in": "r²SCAN", "starting_structure": "a calculated one from the Alexandria database"}, "values": {"sites": {"Zn": {"Vzz_1e21_V_per_m2": -1.12, "asymmetry": 0.11, "Vzz_axis": "at 52° to its shortest bond (to Se)", "isotope": "67Zn", "quadrupole_coupling_size_MHz": 3.31, "highest_NQR_line_MHz": 0.991}, "Be": {"Vzz_1e21_V_per_m2": 0.058, "asymmetry": 0.83, "isotope": "9Be", "quadrupole_coupling_size_MHz": 0.075, "highest_NQR_line_MHz": 0.041}, "Se1": {"Vzz_1e21_V_per_m2": 1.19, "asymmetry": 0.22}, "Se2": {"Vzz_1e21_V_per_m2": 2.71, "asymmetry": 0.59}}}, "ground_state": {"method": "r²SCAN", "program": "dft", "energy_above_hull_meV_per_atom": 23, "magnetic_order": "none"}, "notes_on_the_results": {"notes": ["Among the atoms of Zn, Vzz lies along 2 different directions.", "Where the asymmetry is near 1, Vzz's sign and axis say little."]}, "run_times": {"this_property": ["r²SCAN single point with electric field gradients (8 atoms, 224 k-points): 16 s on 4 vCPUs (AMD EPYC)."]}}